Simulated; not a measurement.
{"material": "amorphous Mg₀.₇Hf₀.₃O₁.₃ on monolayer WS₂", "family": "amorphous insulators on monolayer channels", "design": {"channel": "WS2", "host": "Mg", "guest": "Hf", "share": 0.3, "nitrogen": 0}, "what": "one periodic stack of amorphous Mg₀.₇Hf₀.₃O₁.₃ and monolayer WS₂, with two interfaces", "formula": "Hf17Mg39W12H8O77S24", "method": "A stack is periodic, with one perfect trigonal prismatic sheet of 12 formula units between the two faces of a film of the insulator. The film was melted and quenched alone by the learned potential PET-MAD, with every mass set to 25 u, and four hydrogens on each face, which extra anions balance (two H₂O in an oxide). Restraints kept it within 21 Å, the anions apart, and each hydrogen on an anion near its face. That potential, with D3's dispersion, laid the sheet on the film and set the stack's height. Then r²SCAN+rVV10 relaxed its atoms for up to about eight steps at Γ, and r²SCAN at one other k-point lined up the sheet and the film's middle by the potentials at their atoms. The insulator's edges are medians over 6 cells of the glass alone, which PET-MAD quenched and r²SCAN relaxed. They are from PBE0 with 1/ε∞ of exact exchange, in one snapshot of PET-MAD's zero-point and 300 K vibrations. The sheet is cut from the 2H crystal, as r²SCAN+rVV10 relaxes that. Its edges are the free sheet's in HSE06, each moved as spin–orbit coupling moves r²SCAN's. The code is our DFT code, but for the crystal, the spin–orbit shifts and the glass's ε∞, which are VASP's.", "check_against_measurements": {"summary": "This method failed its check, against 20 barriers for holes by photoemission on MoS₂ and WS₂ of one or more layers. A change of insulator was 1.31 eV off (root mean square), where 0.5 was allowed and predicting no change gives 1.28. The values were 1.0 eV off, and the worst, one each of TiO₂ and ZnO, 2.5 eV. Three changes of channel on silica were 0.95 eV off, against 0.57. Six conduction edges by internal photoemission were from 0.4 eV too low to 1.4 eV too high. These figures are from before hydrogen was tethered to the anions in the melt. The channel's gap, which the barrier for electrons subtracts, is unchecked, as are the density, the permittivity and the bonds.", "properties": {}}, "caveats": ["The barriers rest on the dipoles of the film's faces, which the potential and the assumed amount of hydrogen set, and the standard errors leave that out. The potential feels no long-range field, and nothing keeps a film unpolarised. So a stack's barriers are for the film's middle, between faces whose own can differ by 2 eV. An insulator that is grown on a sheet may meet it quite differently, and its screening of the sheet's gap isn't included.", "A stack has a gap if r²SCAN gives it over 0.3 eV at its one k-point. The others are averaged in, and the mean is unsound if they are the majority.", "By our own rule, a cell is partly crystallised if its cations' strongest Bragg peak is over half a perfect crystal's. Glassy ones have 0.15 to 0.4 of it, and some lie between.", "The hybrid's gaps of these glasses can miss those of real films by about 2 eV either way. Silica's is 9.9 eV against a measured 8.9 (Afanas'ev and Stesmans, 2000).", "The quick quench leaves defects in some films, such as molecules of water, or silicon with under four anions."], "this_stack": {"electron_barrier_ev": 2.691, "hole_barrier_ev": 1.217, "r2scan_gap_at_one_k_point_ev": 1.835}, "mean_of_all_stacks": {"electron_barrier_ev": 2.588, "hole_barrier_ev": 1.318, "percent_with_a_gap": 100.0}, "partly_crystallised": false, "strongest_bragg_peak_of_the_cations": 0.294, "closest_pair_across_without_hydrogen": {"atoms": "S–Mg", "angstrom": 2.7}, "hydrogens_on_no_anion": 0, "oxygens_with_two_or_more_hydrogens": 0, "quench_ps": 15.3, "structure_from_learned_potential": {"lattice_angstrom": [[10.97, 0.0, 0.0], [-5.485, 9.5, 0.0], [0.0, 0.0, 24.191]], "sites_fractional": [["W", 0.1561, 0.6469, 0.0617], ["S", 0.8247, 0.3157, 0.9932], ["S", 0.8233, 0.3152, 0.1227], ["W", 0.3236, 0.9826, 0.0609], ["S", 0.9943, 0.65, 0.9958], ["S", 0.9869, 0.647, 0.1249], ["W", 0.1585, 0.1495, 0.0586], ["S", 0.8265, 0.817, 0.9939], ["S", 0.8215, 0.8147, 0.1229], ["W", 0.3241, 0.4812, 0.0581], ["S", 0.9914, 0.1492, 0.9937], ["S", 0.9919, 0.1503, 0.1223], ["W", 0.4927, 0.8145, 0.0602], ["S", 0.1573, 0.4845, 0.9946], ["S", 0.1579, 0.4796, 0.1242], ["W", 0.4889, 0.314, 0.0565], ["S", 0.1579, 0.9808, 0.9954], ["S", 0.1561, 0.9835, 0.1248], ["W", 0.6567, 0.6497, 0.057], ["S", 0.3228, 0.315, 0.9925], ["S", 0.3261, 0.3159, 0.1226], ["W", 0.8246, 0.9825, 0.0582], ["S", 0.4898, 0.6501, 0.9935], ["S", 0.4908, 0.6457, 0.1228], ["W", 0.658, 0.1492, 0.0577], ["S", 0.3238, 0.813, 0.9992], ["S", 0.3263, 0.8165, 0.1256], ["W", 0.8247, 0.4817, 0.058], ["S", 0.4876, 0.1437, 0.9936], ["S", 0.4936, 0.1523, 0.1229], ["W", 0.9907, 0.8153, 0.0599], ["S", 0.659, 0.4827, 0.9923], ["S", 0.6549, 0.482, 0.1194], ["W", 0.991, 0.3162, 0.0584], ["S", 0.6565, 0.9804, 0.994], ["S", 0.6594, 0.985, 0.1227], ["Mg", 0.7721, 0.6348, 0.8461], ["O", 0.8817, 0.2971, 0.3157], ["Mg", 0.2806, 0.1148, 0.7543], ["Hf", 0.6068, 0.7426, 0.7855], ["O", 0.2823, 0.403, 0.8227], ["O", 0.2699, 0.4983, 0.5163], ["O", 0.7025, 0.7216, 0.6134], ["O", 0.8952, 0.9568, 0.5203], ["O", 0.2081, 0.2012, 0.5084], ["Hf", 0.397, 0.6416, 0.4526], ["Mg", 0.2331, 0.5448, 0.8058], ["O", 0.5812, 0.6125, 0.8501], ["O", 0.9473, 0.8711, 0.4013], ["O", 0.9806, 0.2541, 0.8445], ["O", 0.247, 0.0743, 0.4152], ["O", 0.0637, 0.5483, 0.8371], ["O", 0.674, 0.9479, 0.5859], ["Hf", 0.4841, 0.1996, 0.4134], ["O", 0.1091, 0.6122, 0.5445], ["O", 0.4576, 0.2596, 0.8586], ["O", 0.2511, 0.6981, 0.427], ["O", 0.425, 0.0413, 0.7919], ["O", 0.9483, 0.7417, 0.8818], ["O", 0.7005, 0.2743, 0.4162], ["Hf", 0.3847, 0.1897, 0.545], ["O", 0.5334, 0.5695, 0.283], ["O", 0.7062, 0.8781, 0.7146], ["Mg", 0.6994, 0.7711, 0.2696], ["Hf", 0.0655, 0.7595, 0.6948], ["O", 0.7524, 0.6336, 0.5148], ["O", 0.2282, 0.2418, 0.7037], ["Mg", 0.4316, 0.0707, 0.8793], ["O", 0.1026, 0.0607, 0.7972], ["Mg", 0.7062, 0.7858, 0.5359], ["O", 0.9372, 0.1331, 0.7314], ["Mg", 0.7823, 0.1194, 0.8331], ["O", 0.525, 0.139, 0.5839], ["O", 0.527, 0.8842, 0.4464], ["O", 0.7236, 0.9712, 0.3378], ["Mg", 0.7667, 0.1167, 0.2794], ["Mg", 0.6901, 0.2889, 0.6197], ["Mg", 0.2438, 0.5679, 0.6897], ["Mg", 0.8645, 0.5982, 0.273], ["Hf", 0.5971, 0.8082, 0.6473], ["Hf", 0.7842, 0.5953, 0.5968], ["O", 0.5273, 0.9582, 0.6819], ["O", 0.7154, 0.4336, 0.2347], ["O", 0.5164, 0.3206, 0.481], ["Mg", 0.0261, 0.8166, 0.3366], ["O", 0.233, 0.7359, 0.67], ["Mg", 0.8713, 0.2292, 0.4516], ["Mg", 0.9005, 0.7188, 0.4568], ["Mg", 0.1409, 0.8095, 0.5586], ["Hf", 0.464, 0.4171, 0.8146], ["Mg", 0.0658, 0.2757, 0.6769], ["O", 0.7979, 0.7349, 0.7747], ["O", 0.0472, 0.1547, 0.6113], ["O", 0.187, 0.9739, 0.2933], ["Mg", 0.7253, 0.5475, 0.7314], ["Mg", 0.0681, 0.32, 0.3354], ["O", 0.3635, 0.7878, 0.3075], ["Mg", 0.154, 0.0723, 0.6484], ["O", 0.2333, 0.0119, 0.5842], ["O", 0.7105, 0.4579, 0.8074], ["Mg", 0.1543, 0.3313, 0.4625], ["O", 0.0275, 0.404, 0.4115], ["O", 0.499, 0.7327, 0.5274], ["Hf", 0.3654, 0.8818, 0.7412], ["Mg", 0.3633, 0.9657, 0.2917], ["O", 0.0221, 0.6314, 0.3291], ["O", 0.5577, 0.7964, 0.2311], ["Mg", 0.9788, 0.4244, 0.5799], ["Mg", 0.2331, 0.1388, 0.3411], ["O", 0.096, 0.8464, 0.4837], ["Hf", 0.9206, 0.9521, 0.7595], ["O", 0.3789, 0.3184, 0.6002], ["O", 0.7638, 0.2379, 0.7604], ["O", 0.8368, 0.2285, 0.6309], ["O", 0.5646, 0.07, 0.2585], ["Mg", 0.9411, 0.4359, 0.7641], ["O", 0.7417, 0.497, 0.3376], ["Hf", 0.5386, 0.9714, 0.5215], ["O", 0.4732, 0.2884, 0.7499], ["Hf", 0.5276, 0.883, 0.3645], ["Mg", 0.1091, 0.7501, 0.8459], ["O", 0.1635, 0.7824, 0.7703], ["Mg", 0.1982, 0.6294, 0.3451], ["O", 0.061, 0.137, 0.3173], ["Hf", 0.2947, 0.6367, 0.5755], ["O", 0.1522, 0.4498, 0.6217], ["O", 0.9174, 0.5717, 0.7183], ["Mg", 0.3823, 0.979, 0.6291], ["O", 0.4109, 0.6393, 0.6434], ["O", 0.2403, 0.4901, 0.3108], ["Mg", 0.409, 0.4873, 0.3495], ["Mg", 0.2735, 0.9029, 0.4369], ["O", 0.8884, 0.79, 0.277], ["O", 0.0047, 0.9069, 0.6942], ["Mg", 0.0186, 0.9946, 0.2574], ["O", 0.7997, 0.4292, 0.5625], ["Mg", 0.2061, 0.3248, 0.5727], ["O", 0.502, 0.691, 0.3791], ["O", 0.3213, 0.4489, 0.42], ["O", 0.8499, 0.0148, 0.2356], ["O", 0.6365, 0.1492, 0.8649], ["O", 0.4363, 0.012, 0.3707], ["Hf", 0.8615, 0.4314, 0.3689], ["Hf", 0.0704, 0.0227, 0.4686], ["Hf", 0.8766, 0.1128, 0.566], ["O", 0.4027, 0.7225, 0.7729], ["O", 0.7355, 0.1166, 0.5063], ["O", 0.9959, 0.1431, 0.4293], ["Mg", 0.4401, 0.3753, 0.6805], ["O", 0.5337, 0.5509, 0.7403], ["Mg", 0.9047, 0.0105, 0.3686], ["Mg", 0.3967, 0.6378, 0.266], ["O", 0.8957, 0.5447, 0.4433], ["Mg", 0.0735, 0.5611, 0.4665], ["O", 0.2798, 0.9884, 0.6945], ["Mg", 0.7536, 0.1023, 0.7026], ["O", 0.2775, 0.8797, 0.8858], ["O", 0.3537, 0.8456, 0.5674], ["O", 0.4246, 0.0505, 0.4823], ["Mg", 0.1132, 0.2523, 0.7837], ["O", 0.7506, 0.9316, 0.8179], ["O", 0.1144, 0.4312, 0.741], ["Mg", 0.579, 0.4199, 0.2907], ["Hf", 0.6058, 0.2452, 0.8004], ["O", 0.9838, 0.7179, 0.6137], ["O", 0.6623, 0.4483, 0.655], ["O", 0.9972, 0.2964, 0.5234], ["Mg", 0.7228, 0.4324, 0.488], ["O", 0.4341, 0.2925, 0.3461], ["H", 0.5787, 0.142, 0.2321], ["H", 0.5576, 0.8826, 0.226], ["H", 0.6992, 0.4324, 0.1957], ["H", 0.8243, 0.0032, 0.1971], ["H", 0.0241, 0.4761, 0.8652], ["H", 0.2758, 0.8413, 0.9218], ["H", 0.021, 0.2547, 0.8798], ["H", 0.9682, 0.8276, 0.8997]]}, "structure_after_r2scan": {"lattice_angstrom": [[10.97, 0.0, 0.0], [-5.485, 9.5, 0.0], [0.0, 0.0, 24.191]], "sites_fractional": [["W", 0.126, 0.6029, 0.0544], ["S", 0.794, 0.2713, 0.9867], ["S", 0.7939, 0.2712, 0.1172], ["W", 0.293, 0.9368, 0.0539], ["S", 0.962, 0.6047, 0.9882], ["S", 0.9578, 0.6036, 0.118], ["W", 0.1278, 0.1047, 0.0516], ["S", 0.7942, 0.7715, 0.9872], ["S", 0.7927, 0.7713, 0.1172], ["W", 0.2939, 0.4378, 0.0524], ["S", 0.9607, 0.1047, 0.9865], ["S", 0.9623, 0.1054, 0.1157], ["W", 0.4614, 0.7707, 0.0543], ["S", 0.1273, 0.4393, 0.9879], ["S", 0.1265, 0.4352, 0.118], ["W", 0.4591, 0.2711, 0.051], ["S", 0.1283, 0.9368, 0.988], ["S", 0.1257, 0.9385, 0.1179], ["W", 0.6266, 0.6053, 0.0517], ["S", 0.2931, 0.272, 0.9863], ["S", 0.294, 0.2706, 0.1167], ["W", 0.794, 0.9382, 0.0519], ["S", 0.4596, 0.6058, 0.9875], ["S", 0.4606, 0.6028, 0.118], ["W", 0.6282, 0.1052, 0.0519], ["S", 0.2933, 0.7679, 0.9913], ["S", 0.2939, 0.7705, 0.1195], ["W", 0.7936, 0.4373, 0.0519], ["S", 0.4584, 0.1018, 0.9883], ["S", 0.4617, 0.1068, 0.117], ["W", 0.96, 0.7712, 0.0526], ["S", 0.6274, 0.4386, 0.9862], ["S", 0.6245, 0.4371, 0.1147], ["W", 0.9602, 0.2712, 0.052], ["S", 0.6256, 0.9365, 0.9875], ["S", 0.6296, 0.9407, 0.1172], ["Mg", 0.7859, 0.6544, 0.8476], ["O", 0.8851, 0.3052, 0.3175], ["Mg", 0.2886, 0.1282, 0.7561], ["Hf", 0.6159, 0.7579, 0.788], ["O", 0.292, 0.4156, 0.8262], ["O", 0.2744, 0.5109, 0.5155], ["O", 0.71, 0.7343, 0.6165], ["O", 0.9025, 0.9685, 0.5228], ["O", 0.2153, 0.2124, 0.5096], ["Hf", 0.4062, 0.6512, 0.4529], ["Mg", 0.2458, 0.558, 0.8067], ["O", 0.5928, 0.6292, 0.8537], ["O", 0.951, 0.8804, 0.4033], ["O", 0.9908, 0.2695, 0.847], ["O", 0.2511, 0.083, 0.4166], ["O", 0.0765, 0.5601, 0.8398], ["O", 0.6815, 0.9589, 0.5872], ["Hf", 0.4891, 0.2083, 0.4154], ["O", 0.1182, 0.6251, 0.5463], ["O", 0.4651, 0.2712, 0.8622], ["O", 0.2606, 0.7095, 0.4276], ["O", 0.4361, 0.0575, 0.7928], ["O", 0.967, 0.7723, 0.8812], ["O", 0.7051, 0.2822, 0.4171], ["Hf", 0.3914, 0.2014, 0.547], ["O", 0.5313, 0.5679, 0.2842], ["O", 0.7139, 0.8901, 0.7172], ["Mg", 0.6925, 0.7665, 0.2849], ["Hf", 0.0728, 0.7727, 0.6974], ["O", 0.7588, 0.6448, 0.5174], ["O", 0.2361, 0.2543, 0.7068], ["Mg", 0.4369, 0.0789, 0.877], ["O", 0.1098, 0.0722, 0.8007], ["Mg", 0.7136, 0.7975, 0.5387], ["O", 0.9447, 0.1472, 0.7339], ["Mg", 0.7929, 0.1341, 0.8348], ["O", 0.5325, 0.1512, 0.5848], ["O", 0.5385, 0.8948, 0.4472], ["O", 0.7275, 0.9721, 0.3367], ["Mg", 0.7747, 0.1259, 0.2803], ["Mg", 0.6971, 0.3, 0.6212], ["Mg", 0.2508, 0.5809, 0.6901], ["Mg", 0.8677, 0.6089, 0.2757], ["Hf", 0.6047, 0.8226, 0.6496], ["Hf", 0.7905, 0.6073, 0.5994], ["O", 0.5361, 0.9714, 0.6837], ["O", 0.7223, 0.4494, 0.2338], ["O", 0.5227, 0.3303, 0.4827], ["Mg", 0.0312, 0.8274, 0.3389], ["O", 0.2407, 0.75, 0.6731], ["Mg", 0.8791, 0.2414, 0.4542], ["Mg", 0.9062, 0.7289, 0.4593], ["Mg", 0.1471, 0.8202, 0.5608], ["Hf", 0.4757, 0.4325, 0.8183], ["Mg", 0.0746, 0.2877, 0.6784], ["O", 0.8075, 0.7495, 0.7764], ["O", 0.0549, 0.1663, 0.6132], ["O", 0.1895, 0.9824, 0.2937], ["Mg", 0.7335, 0.5613, 0.7339], ["Mg", 0.0719, 0.3297, 0.337], ["O", 0.3696, 0.7972, 0.3076], ["Mg", 0.1631, 0.0849, 0.6499], ["O", 0.2405, 0.0225, 0.5856], ["O", 0.7169, 0.473, 0.8116], ["Mg", 0.1616, 0.3422, 0.4633], ["O", 0.0346, 0.4157, 0.4125], ["O", 0.5058, 0.7412, 0.5282], ["Hf", 0.3734, 0.8954, 0.7427], ["Mg", 0.3675, 0.9752, 0.2936], ["O", 0.027, 0.6422, 0.3304], ["O", 0.5722, 0.8009, 0.233], ["Mg", 0.9866, 0.4374, 0.5815], ["Mg", 0.2367, 0.146, 0.3426], ["O", 0.1019, 0.8564, 0.4855], ["Hf", 0.929, 0.9661, 0.761], ["O", 0.3847, 0.329, 0.6024], ["O", 0.7745, 0.2541, 0.7634], ["O", 0.8449, 0.2408, 0.6332], ["O", 0.5711, 0.0781, 0.2599], ["Mg", 0.9532, 0.4492, 0.7654], ["O", 0.7452, 0.5046, 0.3387], ["Hf", 0.5468, 0.9834, 0.5226], ["O", 0.4829, 0.3037, 0.7535], ["Hf", 0.5329, 0.8941, 0.3657], ["Mg", 0.121, 0.759, 0.8485], ["O", 0.1727, 0.7989, 0.773], ["Mg", 0.2032, 0.639, 0.3462], ["O", 0.0645, 0.1465, 0.3199], ["Hf", 0.3046, 0.649, 0.5759], ["O", 0.1614, 0.4622, 0.6228], ["O", 0.9258, 0.585, 0.722], ["Mg", 0.3908, 0.9918, 0.6305], ["O", 0.4197, 0.6536, 0.645], ["O", 0.2434, 0.4985, 0.3115], ["Mg", 0.4094, 0.4895, 0.3501], ["Mg", 0.2779, 0.9125, 0.4387], ["O", 0.8876, 0.8, 0.2806], ["O", 0.0143, 0.922, 0.6965], ["Mg", 0.0159, 0.0039, 0.2609], ["O", 0.8071, 0.4417, 0.5648], ["Mg", 0.2111, 0.3352, 0.5734], ["O", 0.5067, 0.7003, 0.3768], ["O", 0.3301, 0.4579, 0.4212], ["O", 0.868, 0.0451, 0.2324], ["O", 0.6442, 0.1602, 0.8672], ["O", 0.4404, 0.0202, 0.3722], ["Hf", 0.8656, 0.44, 0.371], ["Hf", 0.0763, 0.0337, 0.471], ["Hf", 0.8836, 0.1248, 0.5683], ["O", 0.4133, 0.739, 0.7766], ["O", 0.7426, 0.1313, 0.5087], ["O", 0.001, 0.1534, 0.4314], ["Mg", 0.4479, 0.3891, 0.683], ["O", 0.542, 0.5654, 0.7441], ["Mg", 0.9089, 0.0207, 0.3714], ["Mg", 0.4026, 0.6468, 0.2686], ["O", 0.902, 0.5544, 0.4451], ["Mg", 0.0825, 0.5727, 0.4682], ["O", 0.2886, 0.0025, 0.696], ["Mg", 0.7616, 0.1174, 0.7047], ["O", 0.2974, 0.8814, 0.8867], ["O", 0.3645, 0.8576, 0.5696], ["O", 0.4312, 0.0599, 0.4832], ["Mg", 0.1243, 0.2655, 0.7852], ["O", 0.7603, 0.9455, 0.8212], ["O", 0.1259, 0.4449, 0.7427], ["Mg", 0.5829, 0.4238, 0.2921], ["Hf", 0.6163, 0.2613, 0.803], ["O", 0.99, 0.7282, 0.6166], ["O", 0.6695, 0.4603, 0.6577], ["O", 0.0054, 0.3079, 0.5253], ["Mg", 0.7288, 0.4437, 0.4908], ["O", 0.4379, 0.2976, 0.3468], ["H", 0.5897, 0.1585, 0.2374], ["H", 0.5683, 0.8865, 0.2299], ["H", 0.7041, 0.4471, 0.195], ["H", 0.802, 0.9813, 0.2055], ["H", 0.0365, 0.4814, 0.8653], ["H", 0.3423, 0.831, 0.9], ["H", 0.0366, 0.2683, 0.8807], ["H", 0.9914, 0.8701, 0.8801]]}, "definitions": "The barrier for holes is the channel's valence edge less the insulator's, and that for electrons is the insulator's conduction edge less the channel's. By our own rule, the glass's valence edge passes over one filled level for every 20 anions, which in oxides usually puts it 0.2 to 0.7 eV under the highest, and with nitrogen can put it further. Its conduction edge passes over up to as many empty levels that are spread over fewer than ten atoms.", "run_times": ["r²SCAN and HSE06 on the channel in our DFT code, 2 runs (3 to 12 atoms): 22 to 28 s each on 16 vCPUs (AMD EPYC, Intel Xeon).", "melt, quench and vibrations of the glass with PET-MAD, 6 runs (115 atoms): 2,476 to 5,601 s each on 4 vCPUs (AMD EPYC).", "r²SCAN relaxation of the glass in our DFT code, 6 runs (115 atoms): 113 to 581 s each on 16 vCPUs (AMD EPYC, Intel Xeon).", "levels of the glass in our DFT code, once with HSE06 and twice with dielectric-dependent PBE0, 6 runs (115 atoms): 352 to 670 s each on 16 vCPUs (AMD EPYC, Intel Xeon).", "melt and quench of the film with PET-MAD, 16 runs (141 atoms): 2,370 to 2,700 s each on 4 vCPUs (AMD EPYC).", "relaxation of the sheet on the film with PET-MAD and D3, 16 runs (177 atoms): 477 to 722 s each on 4 vCPUs (AMD EPYC, Intel Xeon).", "r²SCAN+rVV10 relaxation of the stack in our DFT code, 16 runs (177 atoms): 84 to 195 s each on 16 vCPUs (AMD EPYC, Intel Xeon)."]}